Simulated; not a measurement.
{"formula": "LiGaRh4O8", "space_group": "F-43m", "property": "Seebeck coefficient against doping and temperature", "of": {"carriers": "holes"}, "method": {"name": "Boltzmann equation at a constant relaxation time, on r²SCAN's bands with spin–orbit coupling", "program": "The DFT code and BoltzTraP2 26.3.1", "known_error": "In our only tests with gaps over 1 eV in r²SCAN, on three oxides and TiCoSb, whose gaps reach 2.2 eV, it fell short of all 14 measured coefficients, typically by a third."}, "notes": ["BoltzTraP2 interpolated the bands from 59 k-points that symmetry leaves distinct, and misses further points near the edges by about 1 meV.", "Each mass is that of one parabolic band with as many holes and the same conductivity or Seebeck coefficient. Those are of the holes alone, and count the undoped crystal's own among them.", "While one sign of carrier conducts, the coefficient depends on how the relaxation time changes with energy, and not on its length. The second set of values has scattering in proportion to the density of states, which in doped crystals missed measurements by more, nearly always falling short, and sometimes had the wrong sign.", "Doping only moves the Fermi level in the static crystal's bands, which is crude at 10²¹ per cm³. Phonon drag and polarons are left out, and whether the crystal can be so doped or so heated isn't calculated.", "The remaining notes are on the crystal's structure and ground state.", "In our tests on compounds of Rh, Ir, Pd, Pt or Au with oxygen or a halogen, the gap in r²SCAN was typically 30 to 50% narrower than HSE06's, which may itself be too wide."], "caution": "Some of these results are doubtful; see the notes after them.", "values": {"net_doping_per_cm3": [1e+18, 1e+19, 1e+20, 1e+21], "seebeck_coefficient_microvolt_per_K": {"300 K": [770, 571, 375, 195], "600 K": [862, 664, 466, 270], "900 K": [-471, 609, 503, 306]}, "seebeck_coefficient_with_scattering_by_density_of_states_microvolt_per_K": {"300 K": [674, 476, 279, 98], "600 K": [779, 600, 402, 210], "900 K": [-724, -201, 459, 284]}, "conductivity_over_relaxation_time_1e18_per_ohm_m_s": {"300 K": [0.0051, 0.05, 0.5, 4.3], "600 K": [0.0025, 0.025, 0.24, 2.3], "900 K": [0.01, 0.017, 0.16, 1.6]}, "undoped_seebeck_coefficient_microvolt_per_K": {"900 K": -661}, "undoped_seebeck_coefficient_with_scattering_by_density_of_states_microvolt_per_K": {"900 K": -662}, "undoped_conductivity_over_relaxation_time_1e18_per_ohm_m_s": {"900 K": 0.021}, "undoped_carriers_of_each_sign_per_cm3": {"900 K": 4.8e+17}, "fermi_level_below_the_valence_band_top_eV": {"300 K": [-0.17, -0.11, -0.05, 0.02], "600 K": [-0.42, -0.3, -0.18, -0.06], "900 K": [-0.67, -0.5, -0.32, -0.14]}, "conductivity_mass_in_electron_masses": {"300 K": [5.6, 5.6, 5.7, 6.6], "600 K": [11, 11, 12, 12], "900 K": [17, 17, 17, 18]}, "seebeck_mass_in_electron_masses": {"300 K": [8.5, 8.5, 8.6, 9.2], "600 K": [8.7, 8.7, 8.7, 8.6], "900 K": [7.8, 7.8, 7.8, 7.7]}, "highest_power_factor_over_relaxation_time_1e10_W_per_m_K2_s": {"300 K": 16, "600 K": 17, "900 K": 15}, "doping_at_that_power_factor_per_cm3": {"300 K": 1e+21, "600 K": 1e+21, "900 K": 1e+21}, "seebeck_coefficient_at_that_power_factor_microvolt_per_K": {"300 K": 195, "600 K": 270, "900 K": 306}, "gap_of_these_bands_eV": 1.2}, "structure": {"cell": {"a": 8.472}, "sites": [["Li", "4a", 0, 0, 0], ["Ga", "4c", 0.25, 0.25, 0.25], ["Rh", "16e", 0.6269, 0.6269, 0.6269], ["O", "16e", 0.3792, 0.3792, 0.3792], ["O", "16e", 0.8637, 0.8637, 0.8637]], "relaxed_in": "r²SCAN", "starting_structure": "a calculated one from the Materials Cloud three-dimensional crystals database, as copied in the data set Massive Atomic Diversity"}, "ground_state": {"method": "r²SCAN", "program": "dft", "energy_above_hull_meV_per_atom": 11, "magnetic_order": "none"}, "notes_on_the_results": {"notes": ["The undoped crystal's own electrons and holes change the coefficient by 10 μV/K or more up to 10¹⁹ per cm³ at 900 K, and the second set's often at heavier doping and lower temperature too. Those values, of which some even have their sign reversed, hang on the gap, and on giving electrons and holes the same relaxation time. r²SCAN usually makes a gap too narrow. HSE06 gives these bands a gap of 2.67 eV.", "The holes are so heavy that they may hop rather than move in bands, which the calculation assumes.", "The bands have a gap of 1.20 eV, against a gap of 1.22 eV without spin–orbit coupling.", "Within 0.3 eV of their top, the valence bands have maxima at X (3 valleys), at X (3 valleys, 0.06 eV lower), at W (6 valleys, in one spin–orbit branch, 0.07 eV lower), at Γ (one valley, 0.12 eV lower) and further off at other points. Valleys with a barrier of under 15 meV between them count as one. Where the coupling parts the spins, a valley that is named for a point may lie beside it.", "The undoped values hang on the gap, and the coefficient above all on the assumption that electrons and holes have the same relaxation time. At 300 and 600 K the gap is too wide for the sums to give them.", "The highest power factor is sought among the dopings of 10¹⁷ to 10²¹ per cm³ that give the coefficient the carriers' own sign, and leave the Fermi level within 0.5 eV of the gap. At 300, 600 and 900 K it is still rising at one of those limits."]}, "run_times": {"this_property": ["r²SCAN+SOC single point with band energies, 3 runs (14 atoms, 4×4×4 k-mesh): from 9 s (bands at 16 k-points) to 27 s (bands at 43 k-points) on 16 vCPUs (Intel Xeon), summing to 54 s.", "BoltzTraP2, band interpolation and Boltzmann transport (14 atoms, 28 bands, 59 irreducible k-points): 8 s on 4 vCPUs (AMD EPYC).", "BoltzTraP2, band interpolation and search for valleys (14 atoms, 28 bands, 59 irreducible k-points): 3 s on 4 vCPUs (Intel Xeon).", "Together these used 15 vCPU-minutes."]}}